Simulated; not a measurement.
{"formula": "Mg2VCl6", "space_group": "C2/m", "property": "Bader charges", "method": {"name": "r²SCAN+U+rVV10 (U = 1 eV on V), with Bader's analysis of the density", "program": "our DFT code", "known_error": "In our tests on over 100 crystals, our DFT code's and VASP's mean charges of an element differed by 0.01 e in the median, and by about 0.3 e at most, in perchlorates, where our DFT code's match a calculation with all the electrons."}, "notes": ["Sites are numbered by element in the order of the structure's list, and are given only where an element's atoms differ by 0.05 e or more.", "A Bader charge is not an oxidation state: in a salt it's usually smaller, and in an alloy it also counts how the atoms share the space.", "Our own script averages the atoms' charges, and gives any maximum of the density on a bond between two like atoms of a non-metal or metalloid to those atoms.", "The remaining notes are on the crystal's structure and ground state.", "In our tests on five chlorides and bromides, the gap in r²SCAN with a U was up to 1.5 eV too narrow.", "r²SCAN+U+rVV10 can choose the wrong magnetic order, or give one to a crystal that really has none."], "values": {"mean_charges_e": {"Mg": 1.74, "V": 1.44, "Cl": -0.82}, "charges_of_unlike_sites_e": {"Cl1": -0.82, "Cl2": -0.87, "Cl3": -0.77}, "mean_basin_volumes_Å3": {"Mg": 5.4, "V": 11.3, "Cl": 29.2}}, "structure": {"cell": {"a": 15.657, "b": 3.606, "c": 7.173, "beta": 102.47}, "sites": [["Mg", "4i", 0.3335, 0, 0.6668], ["V", "2a", 0, 0, 0], ["Cl", "4i", 0.1631, 0, 0.0911], ["Cl", "4i", 0.17, 0, 0.5753], ["Cl", "4i", 0.4967, 0, 0.7573]], "relaxed_in": "r²SCAN+U+rVV10 (U = 1 eV on V)", "starting_structure": "a calculated one from the Alexandria database"}, "ground_state": {"method": "r²SCAN+U+rVV10", "program": "our DFT code", "energy_above_hull_meV_per_atom": 0, "magnetic_order": "antiferromagnetic"}, "run_times": {"this_property": ["Our DFT code, r²SCAN+U+rVV10 single point with Bader charges (18 atoms, 100 k-points, spin-polarised): 42 s on 16 vCPUs (Intel Xeon)."]}}